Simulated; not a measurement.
{"material": "amorphous Al₀.₇Ti₀.₃O₁.₆₅ on Ge", "family": "amorphous insulators on silicon, germanium and other cubic channels", "design": {"channel": "Ge", "host": "Al", "guest": "Ti", "share": 0.3, "nitrogen": 0}, "what": "band alignment of amorphous Al₀.₇Ti₀.₃O₁.₆₅ and Ge(001), as the mean of 10 stacks", "method": "A stack is periodic, with two abrupt interfaces on Ge(001), and has no native oxide, interlayer, hydrogen or fixed charge. The insulator has just enough extra anions to take the electrons of the faces' cut bonds. The insulator was melted and quenched between the faces by the learned potential PET-MAD, with every mass set to 25 u, under restraints that keep the channel whole, its back bonds free of anions, the anions apart and the film unpolarised. Then r²SCAN relaxed it for up to about eight steps at one k-point, with the channel's inner planes held, and lined up the two sides by the potentials at their atoms. The insulator's edges are medians over 6 cells of the glass alone, which PET-MAD quenched and r²SCAN relaxed. They are from PBE0 with 1/ε∞ of exact exchange, in one snapshot of PET-MAD's zero-point and 300 K vibrations. The channel's edges are HSE06's at r²SCAN's lattice, with the valence edge raised as spin–orbit coupling raises r²SCAN's. The code is our DFT code, but for the channel's lattice and spin–orbit shift and the glass's ε∞, which are VASP's. The optical permittivity is from r²SCAN in VASP.", "check_against_measurements": {"summary": "This method failed its check, against internal photoemission from one group on 12 channels and photoemission from seven groups on silicon. Between channels, a change in the insulator's conduction edge over the channel's valence edge was 0.68 eV off (root mean square), where 0.5 was allowed and predicting no change gives 0.70. A change of insulator was 0.69 eV off for electrons, against 0.64, and 0.87 for holes, against 0.92. Without silica, both were about twice as far off as predicting no change. Against internal photoemission, the conduction edges of insulators other than silica lay 0.5 eV too low on silicon, on average, and 0.5 eV too high on germanium. Barriers for holes were 0.7 eV too high on average, and Al₂O₃'s and HfO₂'s on silicon 0.9 to 2.3 eV too high. Nine of the alloy channels weren't compared, SiGe among them. The channel's gap, which the barrier for electrons subtracts, is unchecked, as are the density, the permittivity and the bonds.", "properties": {}}, "caveats": ["The potential feels no long-range field, and it sets where the ions near the interface end up, and so the interface's dipole. Melting eight pairs again in r²SCAN moved their mean barriers by up to 0.7 eV, and the standard errors leave that out.", "A stack has a gap if r²SCAN gives it over 0.3 eV at its one k-point. The others are averaged in, and the mean is unsound if they are the majority.", "By our own rule, a cell is partly crystallised if its cations' strongest Bragg peak is over half a perfect crystal's. Glassy ones have 0.15 to 0.4 of it, and some lie between.", "The hybrid's gaps of these glasses can miss those of real films by about 2 eV either way. Silica's is 9.9 eV against a measured 8.9 (Afanas'ev and Stesmans, 2000)."], "against_photoemission": "This very pair wasn't compared. In the check's Al₂O₃ on Ge, the insulator's conduction edge over the channel's valence edge is 0.58 eV above one group's measured value, and the barrier for holes is 0.48 eV above what follows from that group's gap of the insulator. This design may miss by another amount.", "percent_of_stacks_with_a_gap": 90.0, "channel_gap_ev": 0.618, "values": {"electron_barrier_ev": 2.019, "hole_barrier_ev": 3.42, "insulator_gap_ev": 6.057, "density_g_cm3": 3.057, "optical_permittivity": 3.242}, "standard_errors_of_sampling": {"electron_barrier_ev": 0.2, "hole_barrier_ev": 0.163, "insulator_gap_ev": 0.137, "density_g_cm3": 0.049, "optical_permittivity": 0.057}, "standard_deviation_between_stacks_ev": 0.479, "with_the_glass_edges_from": {"r2scan": {"electron_barrier_ev": 0.926, "hole_barrier_ev": 1.976}, "hse06": {"electron_barrier_ev": 1.484, "hole_barrier_ev": 2.771}, "dielectric_dependent_pbe0_at_rest": {"electron_barrier_ev": 2.073, "hole_barrier_ev": 3.541}}, "partly_crystallised_but_counted_with_the_rest": {"stacks": "0 of 10", "cells_of_the_glass": "0 of 6"}, "definitions": "The barrier for holes is the channel's valence edge less the insulator's, and that for electrons is the insulator's conduction edge less the channel's. By our own rule, the glass's valence edge passes over one filled level for every 20 anions, which in oxides usually puts it 0.2 to 0.7 eV under the highest, and with nitrogen can put it further. Its conduction edge passes over up to as many empty levels that are spread over fewer than ten atoms.", "run_times": ["r²SCAN and HSE06 on the channel's crystal in our DFT code (8 atoms): 44 s on 16 vCPUs (Intel Xeon).", "melt, quench and vibrations of the glass with PET-MAD, 6 runs (114 atoms): 2,612 to 3,048 s each on 4 vCPUs (AMD EPYC).", "r²SCAN relaxation of the glass in our DFT code, 6 runs (114 atoms): 104 to 600 s each on 16 vCPUs (AMD EPYC, Intel Xeon).", "levels of the glass in our DFT code, once with HSE06 and twice with dielectric-dependent PBE0, 6 runs (114 atoms): 201 to 953 s each on 16 vCPUs (AMD EPYC).", "melt and quench of the insulator on the channel with PET-MAD, 10 runs (247 atoms): 846 to 2,100 s each on 16 vCPUs (AMD EPYC, Intel Xeon).", "r²SCAN relaxation of the stack in our DFT code, 10 runs (247 atoms): 188 to 564 s each on 16 vCPUs (AMD EPYC, Intel Xeon)."]}